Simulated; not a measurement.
{"material": "amorphous Hf₀.₅Ti₀.₅O₁.₄₅N₀.₃₆ on GaN", "family": "amorphous insulators on GaN and silicon carbide", "design": {"channel": "GaN", "host": "Hf", "guest": "Ti", "share": 0.5, "nitrogen": 0.2}, "what": "one periodic stack of amorphous Hf₀.₅Ti₀.₅O₁.₄₅N₀.₃₆ and GaN(0001), with two interfaces", "formula": "Ga120Hf20Ti20H18N136O65", "method": "Quenched from the melt with the learned potential PET-MAD, and partly relaxed in r²SCAN with the channel's inner planes held. The barriers use this stack's line-up, HSE06 edges for the channel, and dielectric-dependent PBE0 edges for the vibrating glass. The channel is two mirrored halves, whose backs are capped with hydrogen and face each other across a gap.", "check_against_measurements": {"summary": "Barriers for holes were compared with 18 photoemission values from three groups, mostly of simple oxides on GaN. A change of insulator within one group's values was 0.63 eV off, against 1.03 eV for predicting no change, but among the metal oxides alone it was hardly better than predicting no change. Barriers for electrons failed the same check (1.6 eV off, no better than no change), and oxynitrides, the interface's own dipole and the other properties are unchecked.", "properties": {"barrier for holes": {"bar": "missed, with an error in a change of 0.63 eV, where 0.5 was allowed and predicting no change gives 1.03", "least_change_taken_as_resolved": "0.65 eV"}}, "failed": {"barrier for electrons": "an error in a change of 1.63 eV, against a bar of 0.50 and 1.60 for predicting no change"}}, "known_limit": "Against 12 measured cases on GaN and SiC, ten of this method's conduction edges were within about 0.8 eV, as often high as low. MgO's was about 3 eV too low, and that of an oxide of Al and Ti 1.5 eV too high. So a change in the barrier for electrons between insulators was no better than predicting none.", "caveats": ["By our own rule, a cell is partly crystallised if its cations' strongest Bragg peak is over half a perfect crystal's. Glassy ones have 0.15 to 0.4 of it, and some lie between.", "The hybrid's gaps of these glasses can miss those of real films by about 2 eV either way. Silica's is 9.9 eV against a measured 8.9 (Afanas'ev and Stesmans, 2000), and MgO's barriers on GaN are 2.3 eV for holes and 0.1 for electrons, against a measured 1.2 and 2.8 (Supardan and colleagues, 2019)."], "against_photoemission": "This very pair wasn't compared. In the check's HfO₂ on GaN, the barrier for holes is 0.31 eV above the median of 2 series of measurements (whose values span 1.3 eV). In the check's TiO₂ on GaN, the insulator's conduction edge over the channel's valence edge is 0.53 eV above one group's measured value, and the barrier for holes is 0.34 eV above one group's measured value. Nitrogen moves the valence edge, and this design may miss by another amount.", "quench_ps": 13.8, "partly_crystallised": false, "strongest_bragg_peak_of_the_cations": 0.329, "barriers_ev": {"electrons": 0.483, "holes": 0.369}, "r2scan_gap_at_one_k_point_ev": 2.197, "largest_force_left_ev_angstrom": 0.067, "structure_from_learned_potential": {"lattice_angstrom": [[9.567, 5.524, 0.0], [-9.567, 5.524, 0.0], [0.0, 0.0, 45.018]], "sites_fractional": [["Ga", 0.9971, 0.5072, 0.6265], ["Ga", 0.1641, 0.8352, 0.623], ["Ga", 0.9969, 0.0055, 0.6243], ["Ga", 0.1661, 0.3389, 0.6229], ["Ga", 0.3297, 0.668, 0.6243], ["Ga", 0.3309, 0.1673, 0.623], ["Ga", 0.4995, 0.5017, 0.6228], ["Ga", 0.6638, 0.8365, 0.6195], ["Ga", 0.4991, 0.0047, 0.6247], ["Ga", 0.6655, 0.3396, 0.6205], ["Ga", 0.833, 0.6714, 0.625], ["Ga", 0.8343, 0.1776, 0.6214], ["N", 0.1641, 0.6676, 0.6096], ["N", 0.3317, 0.0007, 0.6096], ["N", 0.165, 0.1697, 0.6086], ["N", 0.3349, 0.5046, 0.6094], ["N", 0.4952, 0.836, 0.6095], ["N", 0.4963, 0.3352, 0.6081], ["N", 0.6668, 0.6691, 0.609], ["N", 0.8308, 0.0067, 0.6085], ["N", 0.6636, 0.1699, 0.6085], ["N", 0.8333, 0.5075, 0.6088], ["N", 0.9967, 0.8382, 0.6098], ["N", 0.0014, 0.3436, 0.6094], ["Ga", 0.1658, 0.666, 0.5662], ["Ga", 0.3332, 1.0, 0.5659], ["Ga", 0.1664, 0.1668, 0.5657], ["Ga", 0.3337, 0.5006, 0.5658], ["Ga", 0.4983, 0.8336, 0.5657], ["Ga", 0.499, 0.3333, 0.5651], ["Ga", 0.6673, 0.6661, 0.5654], ["Ga", 0.8342, 0.0015, 0.5652], ["Ga", 0.6657, 0.1663, 0.5653], ["Ga", 0.8345, 0.5018, 0.5657], ["Ga", 0.9992, 0.8339, 0.5661], ["Ga", 0.0007, 0.3356, 0.5658], ["N", 0.0, 0.5, 0.5513], ["N", 0.1667, 0.8333, 0.5513], ["N", 0.0, 0.0, 0.5513], ["N", 0.1667, 0.3333, 0.5513], ["N", 0.3333, 0.6667, 0.5513], ["N", 0.3333, 0.1667, 0.5513], ["N", 0.5, 0.5, 0.5513], ["N", 0.6667, 0.8333, 0.5513], ["N", 0.5, 0.0, 0.5513], ["N", 0.6667, 0.3333, 0.5513], ["N", 0.8333, 0.6667, 0.5513], ["N", 0.8333, 0.1667, 0.5513], ["Ga", 0.0, 0.5, 0.5079], ["Ga", 0.1667, 0.8333, 0.5079], ["Ga", 0.0, 0.0, 0.5079], ["Ga", 0.1667, 0.3333, 0.5079], ["Ga", 0.3333, 0.6667, 0.5079], ["Ga", 0.3333, 0.1667, 0.5079], ["Ga", 0.5, 0.5, 0.5079], ["Ga", 0.6667, 0.8333, 0.5079], ["Ga", 0.5, 0.0, 0.5079], ["Ga", 0.6667, 0.3333, 0.5079], ["Ga", 0.8333, 0.6667, 0.5079], ["Ga", 0.8333, 0.1667, 0.5079], ["N", 0.1667, 0.6667, 0.4936], ["N", 0.3333, 1.0, 0.4936], ["N", 0.1667, 0.1667, 0.4936], ["N", 0.3333, 0.5, 0.4936], ["N", 0.5, 0.8333, 0.4936], ["N", 0.5, 0.3333, 0.4936], ["N", 0.6667, 0.6667, 0.4936], ["N", 0.8333, 1.0, 0.4936], ["N", 0.6667, 0.1667, 0.4936], ["N", 0.8333, 0.5, 0.4936], ["N", 0.0, 0.8333, 0.4936], ["N", 1.0, 0.3333, 0.4936], ["Ga", 0.1667, 0.6667, 0.4502], ["Ga", 0.3333, 1.0, 0.4502], ["Ga", 0.1667, 0.1667, 0.4502], ["Ga", 0.3333, 0.5, 0.4502], ["Ga", 0.5, 0.8333, 0.4502], ["Ga", 0.5, 0.3333, 0.4502], ["Ga", 0.6667, 0.6667, 0.4502], ["Ga", 0.8333, 1.0, 0.4502], ["Ga", 0.6667, 0.1667, 0.4502], ["Ga", 0.8333, 0.5, 0.4502], ["Ga", 0.0, 0.8333, 0.4502], ["Ga", 1.0, 0.3333, 0.4502], ["N", 0.0, 0.5, 0.436], ["N", 0.1667, 0.8333, 0.436], ["N", 0.0, 0.0, 0.436], ["N", 0.1667, 0.3333, 0.436], ["N", 0.3333, 0.6667, 0.436], ["N", 0.3333, 0.1667, 0.436], ["N", 0.5, 0.5, 0.436], ["N", 0.6667, 0.8333, 0.436], ["N", 0.5, 0.0, 0.436], ["N", 0.6667, 0.3333, 0.436], ["N", 0.8333, 0.6667, 0.436], ["N", 0.8333, 0.1667, 0.436], ["Ga", 0.0, 0.5, 0.3925], ["Ga", 0.1667, 0.8333, 0.3925], ["Ga", 0.0, 0.0, 0.3925], ["Ga", 0.1667, 0.3333, 0.3925], ["Ga", 0.3333, 0.6667, 0.3925], ["Ga", 0.3333, 0.1667, 0.3925], ["Ga", 0.5, 0.5, 0.3925], ["Ga", 0.6667, 0.8333, 0.3925], ["Ga", 0.5, 0.0, 0.3925], ["Ga", 0.6667, 0.3333, 0.3925], ["Ga", 0.8333, 0.6667, 0.3925], ["Ga", 0.8333, 0.1667, 0.3925], ["N", 0.1667, 0.6667, 0.3783], ["N", 0.3333, 1.0, 0.3783], ["N", 0.1667, 0.1667, 0.3783], ["N", 0.3333, 0.5, 0.3783], ["N", 0.5, 0.8333, 0.3783], ["N", 0.5, 0.3333, 0.3783], ["N", 0.6667, 0.6667, 0.3783], ["N", 0.8333, 1.0, 0.3783], ["N", 0.6667, 0.1667, 0.3783], ["N", 0.8333, 0.5, 0.3783], ["N", 0.0, 0.8333, 0.3783], ["N", 1.0, 0.3333, 0.3783], ["H", 0.3333, 1.0, 0.3556], ["H", 0.1667, 0.1667, 0.3556], ["H", 0.3333, 0.5, 0.3556], ["H", 0.5, 0.8333, 0.3556], ["H", 0.6667, 0.6667, 0.3556], ["H", 0.6667, 0.1667, 0.3556], ["H", 0.8333, 0.5, 0.3556], ["H", 0.0, 0.8333, 0.3556], ["H", 1.0, 0.3333, 0.3556], ["Ga", 0.0025, 0.4999, 0.0013], ["Ga", 0.1656, 0.8293, 0.0003], ["Ga", 0.0036, 0.9971, 0.9998], ["Ga", 0.1694, 0.3319, 0.0003], ["Ga", 0.3367, 0.6649, 0.0009], ["Ga", 0.3355, 0.1636, 0.0005], ["Ga", 0.5007, 0.498, 0.0007], ["Ga", 0.6697, 0.8337, 0.001], ["Ga", 0.5071, 0.001, 0.9998], ["Ga", 0.6681, 0.3326, 0.9998], ["Ga", 0.8331, 0.6639, 0.9999], ["Ga", 0.8353, 0.1641, 0.0011], ["N", 0.1704, 0.6664, 0.0146], ["N", 0.3356, 0.9964, 0.0133], ["N", 0.1693, 0.1643, 0.0145], ["N", 0.335, 0.4984, 0.0152], ["N", 0.5017, 0.8329, 0.0145], ["N", 0.5003, 0.3313, 0.0144], ["N", 0.668, 0.6648, 0.0139], ["N", 0.8373, 0.9969, 0.0149], ["N", 0.6707, 0.1681, 0.0149], ["N", 0.8346, 0.4986, 0.0141], ["N", 0.999, 0.8296, 0.0145], ["N", 0.0021, 0.3332, 0.0144], ["Ga", 0.1674, 0.6669, 0.0579], ["Ga", 0.3338, 0.9995, 0.0573], ["Ga", 0.167, 0.1663, 0.0577], ["Ga", 0.3335, 0.4997, 0.058], ["Ga", 0.5001, 0.8335, 0.0577], ["Ga", 0.5, 0.3331, 0.0577], ["Ga", 0.667, 0.6664, 0.0576], ["Ga", 0.8342, 0.9995, 0.0579], ["Ga", 0.6673, 0.1671, 0.0578], ["Ga", 0.8332, 0.4996, 0.0576], ["Ga", 0.9996, 0.833, 0.0576], ["Ga", 0.0004, 0.3333, 0.0577], ["N", 0.0, 0.5, 0.0719], ["N", 0.1667, 0.8333, 0.0719], ["N", 0.0, 0.0, 0.0719], ["N", 0.1667, 0.3333, 0.0719], ["N", 0.3333, 0.6667, 0.0719], ["N", 0.3333, 0.1667, 0.0719], ["N", 0.5, 0.5, 0.0719], ["N", 0.6667, 0.8333, 0.0719], ["N", 0.5, 0.0, 0.0719], ["N", 0.6667, 0.3333, 0.0719], ["N", 0.8333, 0.6667, 0.0719], ["N", 0.8333, 0.1667, 0.0719], ["Ga", 0.0, 0.5, 0.1154], ["Ga", 0.1667, 0.8333, 0.1154], ["Ga", 0.0, 0.0, 0.1154], ["Ga", 0.1667, 0.3333, 0.1154], ["Ga", 0.3333, 0.6667, 0.1154], ["Ga", 0.3333, 0.1667, 0.1154], ["Ga", 0.5, 0.5, 0.1154], ["Ga", 0.6667, 0.8333, 0.1154], ["Ga", 0.5, 0.0, 0.1154], ["Ga", 0.6667, 0.3333, 0.1154], ["Ga", 0.8333, 0.6667, 0.1154], ["Ga", 0.8333, 0.1667, 0.1154], ["N", 0.1667, 0.6667, 0.1296], ["N", 0.3333, 1.0, 0.1296], ["N", 0.1667, 0.1667, 0.1296], ["N", 0.3333, 0.5, 0.1296], ["N", 0.5, 0.8333, 0.1296], ["N", 0.5, 0.3333, 0.1296], ["N", 0.6667, 0.6667, 0.1296], ["N", 0.8333, 1.0, 0.1296], ["N", 0.6667, 0.1667, 0.1296], ["N", 0.8333, 0.5, 0.1296], ["N", 0.0, 0.8333, 0.1296], ["N", 1.0, 0.3333, 0.1296], ["Ga", 0.1667, 0.6667, 0.1731], ["Ga", 0.3333, 1.0, 0.1731], ["Ga", 0.1667, 0.1667, 0.1731], ["Ga", 0.3333, 0.5, 0.1731], ["Ga", 0.5, 0.8333, 0.1731], ["Ga", 0.5, 0.3333, 0.1731], ["Ga", 0.6667, 0.6667, 0.1731], ["Ga", 0.8333, 1.0, 0.1731], ["Ga", 0.6667, 0.1667, 0.1731], ["Ga", 0.8333, 0.5, 0.1731], ["Ga", 0.0, 0.8333, 0.1731], ["Ga", 1.0, 0.3333, 0.1731], ["N", 0.0, 0.5, 0.1873], ["N", 0.1667, 0.8333, 0.1873], ["N", 0.0, 0.0, 0.1873], ["N", 0.1667, 0.3333, 0.1873], ["N", 0.3333, 0.6667, 0.1873], ["N", 0.3333, 0.1667, 0.1873], ["N", 0.5, 0.5, 0.1873], ["N", 0.6667, 0.8333, 0.1873], ["N", 0.5, 0.0, 0.1873], ["N", 0.6667, 0.3333, 0.1873], ["N", 0.8333, 0.6667, 0.1873], ["N", 0.8333, 0.1667, 0.1873], ["Ga", 0.0, 0.5, 0.2308], ["Ga", 0.1667, 0.8333, 0.2308], ["Ga", 0.0, 0.0, 0.2308], ["Ga", 0.1667, 0.3333, 0.2308], ["Ga", 0.3333, 0.6667, 0.2308], ["Ga", 0.3333, 0.1667, 0.2308], ["Ga", 0.5, 0.5, 0.2308], ["Ga", 0.6667, 0.8333, 0.2308], ["Ga", 0.5, 0.0, 0.2308], ["Ga", 0.6667, 0.3333, 0.2308], ["Ga", 0.8333, 0.6667, 0.2308], ["Ga", 0.8333, 0.1667, 0.2308], ["N", 0.1667, 0.6667, 0.245], ["N", 0.3333, 1.0, 0.245], ["N", 0.1667, 0.1667, 0.245], ["N", 0.3333, 0.5, 0.245], ["N", 0.5, 0.8333, 0.245], ["N", 0.5, 0.3333, 0.245], ["N", 0.6667, 0.6667, 0.245], ["N", 0.8333, 1.0, 0.245], ["N", 0.6667, 0.1667, 0.245], ["N", 0.8333, 0.5, 0.245], ["N", 0.0, 0.8333, 0.245], ["N", 1.0, 0.3333, 0.245], ["H", 0.3333, 1.0, 0.2676], ["H", 0.1667, 0.1667, 0.2676], ["H", 0.3333, 0.5, 0.2676], ["H", 0.5, 0.8333, 0.2676], ["H", 0.6667, 0.6667, 0.2676], ["H", 0.6667, 0.1667, 0.2676], ["H", 0.8333, 0.5, 0.2676], ["H", 0.0, 0.8333, 0.2676], ["H", 1.0, 0.3333, 0.2676], ["O", 0.5186, 0.7292, 0.7113], ["O", 0.7428, 0.3167, 0.8482], ["O", 0.5065, 0.0141, 0.6657], ["Ti", 0.6469, 0.3292, 0.7471], ["Hf", 0.0481, 0.6453, 0.8733], ["Ti", 0.6739, 0.0299, 0.843], ["O", 0.3435, 0.8468, 0.7129], ["O", 0.8539, 0.1413, 0.8644], ["Ti", 0.34, 0.6797, 0.7036], ["N", 0.9578, 0.5174, 0.6678], ["N", 0.5312, 0.8434, 0.9102], ["O", 0.4363, 0.5296, 0.8574], ["Hf", 0.0935, 0.3336, 0.7399], ["Hf", 0.6798, 0.4231, 0.8244], ["N", 0.5226, 0.0192, 0.8628], ["O", 0.029, 0.46, 0.8592], ["O", 0.5324, 0.5084, 0.6647], ["Ti", 0.3568, 0.2687, 0.8645], ["O", 0.0513, 0.7939, 0.9059], ["N", 0.8707, 0.5116, 0.9049], ["O", 0.6932, 0.5224, 0.8646], ["O", 0.3299, 0.4847, 0.911], ["O", 0.6447, 0.6482, 0.9043], ["N", 0.4973, 0.3264, 0.9048], ["Hf", 0.9975, 0.1124, 0.8374], ["O", 0.1577, 0.161, 0.8098], ["O", 0.0317, 0.006, 0.9587], ["Hf", 0.001, 0.1548, 0.9345], ["Hf", 0.8044, 0.0133, 0.6828], ["Hf", 0.982, 0.9789, 0.7403], ["O", 0.3201, 0.6533, 0.6653], ["O", 0.6205, 0.9163, 0.7664], ["N", 0.3011, 0.7569, 0.7815], ["Ti", 0.9701, 0.6469, 0.9378], ["N", 0.1713, 0.33, 0.9586], ["O", 0.8432, 0.1343, 0.9614], ["Hf", 0.5099, 0.6776, 0.9333], ["Ti", 0.0019, 0.688, 0.6857], ["Hf", 0.8096, 0.3406, 0.6889], ["N", 0.5731, 0.2364, 0.7113], ["O", 0.8338, 0.6464, 0.9579], ["O", 0.1755, 0.1557, 0.9139], ["Ti", 0.2895, 0.5787, 0.7831], ["Ti", 0.4379, 0.4596, 0.7457], ["Hf", 0.3765, 0.8603, 0.8896], ["N", 0.0445, 0.7481, 0.7785], ["O", 0.4245, 0.0249, 0.7494], ["O", 0.1365, 0.8094, 0.6635], ["O", 0.1732, 0.2823, 0.8604], ["O", 0.083, 0.4646, 0.7736], ["N", 0.9896, 0.0401, 0.6654], ["O", 0.1316, 0.8168, 0.9598], ["O", 0.4949, 0.3398, 0.7657], ["Ti", 0.7672, 0.0988, 0.7745], ["Ti", 0.4898, 0.3168, 0.6823], ["O", 0.2642, 0.5511, 0.8218], ["O", 0.8309, 0.0038, 0.9138], ["Ti", 0.4255, 0.0873, 0.8377], ["O", 0.0859, 0.6618, 0.7238], ["O", 0.239, 0.7866, 0.8517], ["O", 0.7285, 0.2334, 0.7632], ["O", 0.8271, 0.1946, 0.6633], ["Ti", 0.1634, 0.1839, 0.6785], ["Ti", 0.2932, 0.1952, 0.785], ["O", 0.0525, 0.871, 0.7176], ["Hf", 0.627, 0.6723, 0.8576], ["Ti", 0.1875, 0.7919, 0.8107], ["Ti", 0.6822, 0.9927, 0.9324], ["Hf", 0.6608, 0.6803, 0.6886], ["O", 0.4754, 0.6242, 0.7715], ["O", 0.6478, 0.3296, 0.9595], ["O", 0.9403, 0.9117, 0.8323], ["O", 0.0167, 0.328, 0.9113], ["O", 0.3432, 0.1586, 0.9581], ["O", 0.188, 0.0495, 0.7594], ["Ti", 0.4558, 0.9462, 0.7806], ["Ti", 0.5154, 0.036, 0.7049], ["O", 0.0964, 0.1713, 0.7176], ["O", 0.651, 0.8294, 0.96], ["O", 0.4915, 0.4989, 0.9592], ["O", 0.9868, 0.693, 0.8338], ["O", 0.7153, 0.6407, 0.8186], ["Hf", 0.1669, 0.5008, 0.9348], ["O", 0.6421, 0.8526, 0.8457], ["N", 0.3014, 0.0907, 0.8654], ["O", 0.8464, 0.1047, 0.8112], ["O", 0.7868, 0.4722, 0.7857], ["O", 0.268, 0.3462, 0.769], ["O", 0.6869, 0.0635, 0.712], ["O", 0.837, 0.8375, 0.7725], ["O", 0.5959, 0.065, 0.8074], ["Hf", 0.8531, 0.3105, 0.8835], ["O", 0.2715, 0.5213, 0.7307], ["O", 0.8334, 0.689, 0.6689], ["N", 0.3134, 0.9801, 0.8042], ["O", 0.3949, 0.3623, 0.7119], ["O", 0.6974, 0.1712, 0.9128], ["Hf", 0.96, 0.5411, 0.7582], ["O", 0.6593, 0.3491, 0.6615], ["Ti", 0.8988, 0.7649, 0.8075], ["Hf", 0.3408, 0.33, 0.9357], ["Hf", 0.232, 0.4878, 0.8649], ["O", 0.3384, 0.6472, 0.9596], ["O", 0.1749, 0.3377, 0.6639], ["Hf", 0.5351, 0.175, 0.9329], ["O", 0.8008, 0.4727, 0.7265], ["O", 0.0252, 0.5307, 0.9596], ["O", 0.632, 0.5994, 0.7321], ["O", 0.9536, 0.3588, 0.7204], ["O", 0.9348, 0.1366, 0.7582], ["O", 0.5474, 0.0297, 0.9597], ["O", 0.6742, 0.8383, 0.6614], ["Hf", 0.198, 0.8632, 0.7428], ["Hf", 0.1677, 0.9739, 0.9301], ["N", 0.212, 0.6379, 0.8982], ["Ti", 0.6768, 0.4937, 0.9042], ["Ti", 0.6644, 0.7762, 0.7501], ["N", 0.3316, 0.1792, 0.6653], ["N", 0.4665, 0.2798, 0.8281], ["O", 0.3502, 0.9848, 0.9179], ["N", 0.7895, 0.8771, 0.7179]]}, "structure_after_r2scan": {"lattice_angstrom": [[9.567, 5.524, 0.0], [-9.567, 5.524, 0.0], [0.0, 0.0, 45.018]], "sites_fractional": [["Ga", 0.9974, 0.5047, 0.6263], ["Ga", 0.165, 0.8333, 0.6229], ["Ga", 0.9981, 0.0046, 0.6237], ["Ga", 0.1671, 0.3373, 0.623], ["Ga", 0.331, 0.6664, 0.6244], ["Ga", 0.3319, 0.1663, 0.6225], ["Ga", 0.5008, 0.5006, 0.6231], ["Ga", 0.6655, 0.8355, 0.6203], ["Ga", 0.4994, 0.0035, 0.6242], ["Ga", 0.6659, 0.338, 0.6204], ["Ga", 0.8345, 0.67, 0.6252], ["Ga", 0.8328, 0.1736, 0.6212], ["N", 0.1653, 0.6659, 0.6096], ["N", 0.3318, 0.9992, 0.6092], ["N", 0.1662, 0.1692, 0.6083], ["N", 0.336, 0.5033, 0.6094], ["N", 0.497, 0.8347, 0.6097], ["N", 0.4972, 0.3345, 0.6079], ["N", 0.6682, 0.6684, 0.6093], ["N", 0.8311, 0.0045, 0.6081], ["N", 0.6636, 0.1687, 0.6081], ["N", 0.834, 0.5063, 0.6088], ["N", 0.998, 0.8364, 0.6097], ["N", 0.0013, 0.3406, 0.6095], ["Ga", 0.1661, 0.6658, 0.5663], ["Ga", 0.3331, 0.9998, 0.5658], ["Ga", 0.1666, 0.167, 0.5656], ["Ga", 0.3339, 0.5005, 0.5659], ["Ga", 0.4987, 0.8334, 0.5659], ["Ga", 0.4992, 0.3334, 0.5651], ["Ga", 0.6676, 0.6662, 0.5657], ["Ga", 0.8339, 0.001, 0.5651], ["Ga", 0.6657, 0.1663, 0.5652], ["Ga", 0.8345, 0.5018, 0.5658], ["Ga", 0.9993, 0.8336, 0.5662], ["Ga", 0.0008, 0.3354, 0.566], ["N", 0.0, 0.5, 0.5513], ["N", 0.1667, 0.8333, 0.5513], ["N", 0.0, 0.0, 0.5513], ["N", 0.1667, 0.3333, 0.5513], ["N", 0.3333, 0.6667, 0.5513], ["N", 0.3333, 0.1667, 0.5513], ["N", 0.5, 0.5, 0.5513], ["N", 0.6667, 0.8333, 0.5513], ["N", 0.5, 0.0, 0.5513], ["N", 0.6667, 0.3333, 0.5513], ["N", 0.8333, 0.6667, 0.5513], ["N", 0.8333, 0.1667, 0.5513], ["Ga", 0.0, 0.5, 0.5079], ["Ga", 0.1667, 0.8333, 0.5079], ["Ga", 0.0, 0.0, 0.5079], ["Ga", 0.1667, 0.3333, 0.5079], ["Ga", 0.3333, 0.6667, 0.5079], ["Ga", 0.3333, 0.1667, 0.5079], ["Ga", 0.5, 0.5, 0.5079], ["Ga", 0.6667, 0.8333, 0.5079], ["Ga", 0.5, 0.0, 0.5079], ["Ga", 0.6667, 0.3333, 0.5079], ["Ga", 0.8333, 0.6667, 0.5079], ["Ga", 0.8333, 0.1667, 0.5079], ["N", 0.1667, 0.6667, 0.4936], ["N", 0.3333, 1.0, 0.4936], ["N", 0.1667, 0.1667, 0.4936], ["N", 0.3333, 0.5, 0.4936], ["N", 0.5, 0.8333, 0.4936], ["N", 0.5, 0.3333, 0.4936], ["N", 0.6667, 0.6667, 0.4936], ["N", 0.8333, 1.0, 0.4936], ["N", 0.6667, 0.1667, 0.4936], ["N", 0.8333, 0.5, 0.4936], ["N", 0.0, 0.8333, 0.4936], ["N", 1.0, 0.3333, 0.4936], ["Ga", 0.1667, 0.6667, 0.4502], ["Ga", 0.3333, 1.0, 0.4502], ["Ga", 0.1667, 0.1667, 0.4502], ["Ga", 0.3333, 0.5, 0.4502], ["Ga", 0.5, 0.8333, 0.4502], ["Ga", 0.5, 0.3333, 0.4502], ["Ga", 0.6667, 0.6667, 0.4502], ["Ga", 0.8333, 1.0, 0.4502], ["Ga", 0.6667, 0.1667, 0.4502], ["Ga", 0.8333, 0.5, 0.4502], ["Ga", 0.0, 0.8333, 0.4502], ["Ga", 1.0, 0.3333, 0.4502], ["N", 0.0, 0.5, 0.436], ["N", 0.1667, 0.8333, 0.436], ["N", 0.0, 0.0, 0.436], ["N", 0.1667, 0.3333, 0.436], ["N", 0.3333, 0.6667, 0.436], ["N", 0.3333, 0.1667, 0.436], ["N", 0.5, 0.5, 0.436], ["N", 0.6667, 0.8333, 0.436], ["N", 0.5, 0.0, 0.436], ["N", 0.6667, 0.3333, 0.436], ["N", 0.8333, 0.6667, 0.436], ["N", 0.8333, 0.1667, 0.436], ["Ga", 0.0, 0.5, 0.3925], ["Ga", 0.1667, 0.8333, 0.3925], ["Ga", 0.0, 0.0, 0.3925], ["Ga", 0.1667, 0.3333, 0.3925], ["Ga", 0.3333, 0.6667, 0.3925], ["Ga", 0.3333, 0.1667, 0.3925], ["Ga", 0.5, 0.5, 0.3925], ["Ga", 0.6667, 0.8333, 0.3925], ["Ga", 0.5, 0.0, 0.3925], ["Ga", 0.6667, 0.3333, 0.3925], ["Ga", 0.8333, 0.6667, 0.3925], ["Ga", 0.8333, 0.1667, 0.3925], ["N", 0.1667, 0.6667, 0.3783], ["N", 0.3333, 1.0, 0.3783], ["N", 0.1667, 0.1667, 0.3783], ["N", 0.3333, 0.5, 0.3783], ["N", 0.5, 0.8333, 0.3783], ["N", 0.5, 0.3333, 0.3783], ["N", 0.6667, 0.6667, 0.3783], ["N", 0.8333, 1.0, 0.3783], ["N", 0.6667, 0.1667, 0.3783], ["N", 0.8333, 0.5, 0.3783], ["N", 0.0, 0.8333, 0.3783], ["N", 1.0, 0.3333, 0.3783], ["H", 0.3333, 1.0, 0.3556], ["H", 0.1667, 0.1667, 0.3556], ["H", 0.3333, 0.5, 0.3556], ["H", 0.5, 0.8333, 0.3556], ["H", 0.6667, 0.6667, 0.3556], ["H", 0.6667, 0.1667, 0.3556], ["H", 0.8333, 0.5, 0.3556], ["H", 0.0, 0.8333, 0.3556], ["H", 1.0, 0.3333, 0.3556], ["Ga", 0.0014, 0.499, 0.0011], ["Ga", 0.1646, 0.8283, 0.0004], ["Ga", 0.0027, 0.9963, 0.9997], ["Ga", 0.1687, 0.3309, 1.0], ["Ga", 0.3358, 0.664, 0.0006], ["Ga", 0.3346, 0.1624, 0.0005], ["Ga", 0.4997, 0.4969, 0.0005], ["Ga", 0.6686, 0.8329, 0.0006], ["Ga", 0.506, 0.9997, 0.9996], ["Ga", 0.6671, 0.3319, 0.9993], ["Ga", 0.8325, 0.6636, 0.0], ["Ga", 0.8342, 0.1632, 0.0006], ["N", 0.1694, 0.6652, 0.0144], ["N", 0.3349, 0.9954, 0.0133], ["N", 0.1686, 0.1633, 0.0145], ["N", 0.3346, 0.4979, 0.0151], ["N", 0.5011, 0.8319, 0.0143], ["N", 0.4998, 0.3306, 0.0143], ["N", 0.6671, 0.6643, 0.0138], ["N", 0.8363, 0.9963, 0.0146], ["N", 0.67, 0.1674, 0.0146], ["N", 0.8339, 0.4979, 0.014], ["N", 0.9984, 0.8292, 0.0145], ["N", 0.0009, 0.3322, 0.0141], ["Ga", 0.1674, 0.6667, 0.0578], ["Ga", 0.3338, 0.9995, 0.0573], ["Ga", 0.1669, 0.1663, 0.0576], ["Ga", 0.3334, 0.4995, 0.0579], ["Ga", 0.5, 0.8334, 0.0576], ["Ga", 0.4999, 0.333, 0.0576], ["Ga", 0.6668, 0.6664, 0.0575], ["Ga", 0.834, 0.9995, 0.0577], ["Ga", 0.6673, 0.1671, 0.0576], ["Ga", 0.8331, 0.4995, 0.0575], ["Ga", 0.9995, 0.8331, 0.0577], ["Ga", 0.0002, 0.3331, 0.0575], ["N", 0.0, 0.5, 0.0719], ["N", 0.1667, 0.8333, 0.0719], ["N", 0.0, 0.0, 0.0719], ["N", 0.1667, 0.3333, 0.0719], ["N", 0.3333, 0.6667, 0.0719], ["N", 0.3333, 0.1667, 0.0719], ["N", 0.5, 0.5, 0.0719], ["N", 0.6667, 0.8333, 0.0719], ["N", 0.5, 0.0, 0.0719], ["N", 0.6667, 0.3333, 0.0719], ["N", 0.8333, 0.6667, 0.0719], ["N", 0.8333, 0.1667, 0.0719], ["Ga", 0.0, 0.5, 0.1154], ["Ga", 0.1667, 0.8333, 0.1154], ["Ga", 0.0, 0.0, 0.1154], ["Ga", 0.1667, 0.3333, 0.1154], ["Ga", 0.3333, 0.6667, 0.1154], ["Ga", 0.3333, 0.1667, 0.1154], ["Ga", 0.5, 0.5, 0.1154], ["Ga", 0.6667, 0.8333, 0.1154], ["Ga", 0.5, 0.0, 0.1154], ["Ga", 0.6667, 0.3333, 0.1154], ["Ga", 0.8333, 0.6667, 0.1154], ["Ga", 0.8333, 0.1667, 0.1154], ["N", 0.1667, 0.6667, 0.1296], ["N", 0.3333, 1.0, 0.1296], ["N", 0.1667, 0.1667, 0.1296], ["N", 0.3333, 0.5, 0.1296], ["N", 0.5, 0.8333, 0.1296], ["N", 0.5, 0.3333, 0.1296], ["N", 0.6667, 0.6667, 0.1296], ["N", 0.8333, 1.0, 0.1296], ["N", 0.6667, 0.1667, 0.1296], ["N", 0.8333, 0.5, 0.1296], ["N", 0.0, 0.8333, 0.1296], ["N", 1.0, 0.3333, 0.1296], ["Ga", 0.1667, 0.6667, 0.1731], ["Ga", 0.3333, 1.0, 0.1731], ["Ga", 0.1667, 0.1667, 0.1731], ["Ga", 0.3333, 0.5, 0.1731], ["Ga", 0.5, 0.8333, 0.1731], ["Ga", 0.5, 0.3333, 0.1731], ["Ga", 0.6667, 0.6667, 0.1731], ["Ga", 0.8333, 1.0, 0.1731], ["Ga", 0.6667, 0.1667, 0.1731], ["Ga", 0.8333, 0.5, 0.1731], ["Ga", 0.0, 0.8333, 0.1731], ["Ga", 1.0, 0.3333, 0.1731], ["N", 0.0, 0.5, 0.1873], ["N", 0.1667, 0.8333, 0.1873], ["N", 0.0, 0.0, 0.1873], ["N", 0.1667, 0.3333, 0.1873], ["N", 0.3333, 0.6667, 0.1873], ["N", 0.3333, 0.1667, 0.1873], ["N", 0.5, 0.5, 0.1873], ["N", 0.6667, 0.8333, 0.1873], ["N", 0.5, 0.0, 0.1873], ["N", 0.6667, 0.3333, 0.1873], ["N", 0.8333, 0.6667, 0.1873], ["N", 0.8333, 0.1667, 0.1873], ["Ga", 0.0, 0.5, 0.2308], ["Ga", 0.1667, 0.8333, 0.2308], ["Ga", 0.0, 0.0, 0.2308], ["Ga", 0.1667, 0.3333, 0.2308], ["Ga", 0.3333, 0.6667, 0.2308], ["Ga", 0.3333, 0.1667, 0.2308], ["Ga", 0.5, 0.5, 0.2308], ["Ga", 0.6667, 0.8333, 0.2308], ["Ga", 0.5, 0.0, 0.2308], ["Ga", 0.6667, 0.3333, 0.2308], ["Ga", 0.8333, 0.6667, 0.2308], ["Ga", 0.8333, 0.1667, 0.2308], ["N", 0.1667, 0.6667, 0.245], ["N", 0.3333, 1.0, 0.245], ["N", 0.1667, 0.1667, 0.245], ["N", 0.3333, 0.5, 0.245], ["N", 0.5, 0.8333, 0.245], ["N", 0.5, 0.3333, 0.245], ["N", 0.6667, 0.6667, 0.245], ["N", 0.8333, 1.0, 0.245], ["N", 0.6667, 0.1667, 0.245], ["N", 0.8333, 0.5, 0.245], ["N", 0.0, 0.8333, 0.245], ["N", 1.0, 0.3333, 0.245], ["H", 0.3333, 1.0, 0.2676], ["H", 0.1667, 0.1667, 0.2676], ["H", 0.3333, 0.5, 0.2676], ["H", 0.5, 0.8333, 0.2676], ["H", 0.6667, 0.6667, 0.2676], ["H", 0.6667, 0.1667, 0.2676], ["H", 0.8333, 0.5, 0.2676], ["H", 0.0, 0.8333, 0.2676], ["H", 1.0, 0.3333, 0.2676], ["O", 0.5198, 0.7183, 0.7111], ["O", 0.7351, 0.3097, 0.8482], ["O", 0.4996, 0.0099, 0.6649], ["Ti", 0.6483, 0.3179, 0.7471], ["Hf", 0.0458, 0.6427, 0.8736], ["Ti", 0.674, 0.03, 0.8428], ["O", 0.3407, 0.8348, 0.7122], ["O", 0.8533, 0.1418, 0.8641], ["Ti", 0.3416, 0.6692, 0.7038], ["N", 0.9602, 0.5118, 0.6677], ["N", 0.5318, 0.8382, 0.9095], ["O", 0.4372, 0.5536, 0.8568], ["Hf", 0.0899, 0.3203, 0.7393], ["Hf", 0.6695, 0.4136, 0.8244], ["N", 0.5143, 0.008, 0.8613], ["O", 0.0236, 0.4574, 0.8593], ["O", 0.5369, 0.5057, 0.6643], ["Ti", 0.3469, 0.2532, 0.8651], ["O", 0.0494, 0.7893, 0.9061], ["N", 0.8643, 0.5079, 0.9048], ["O", 0.6788, 0.5115, 0.8642], ["O", 0.3286, 0.4793, 0.9109], ["O", 0.6434, 0.6435, 0.9045], ["N", 0.4904, 0.3161, 0.9042], ["Hf", 0.9965, 0.1074, 0.8384], ["O", 0.1494, 0.1491, 0.8093], ["O", 0.0291, 0.0033, 0.9587], ["Hf", 0.9994, 0.1512, 0.9343], ["Hf", 0.8105, 0.0108, 0.6842], ["Hf", 0.9883, 0.9709, 0.7418], ["O", 0.3248, 0.6483, 0.6651], ["O", 0.6228, 0.9059, 0.7662], ["N", 0.298, 0.7449, 0.7798], ["Ti", 0.9651, 0.6422, 0.9381], ["N", 0.1694, 0.3263, 0.9583], ["O", 0.842, 0.1331, 0.9608], ["Hf", 0.508, 0.6726, 0.9333], ["Ti", 0.0066, 0.6822, 0.686], ["Hf", 0.8099, 0.3335, 0.6885], ["N", 0.5715, 0.2281, 0.7114], ["O", 0.8326, 0.6464, 0.9583], ["O", 0.1741, 0.1513, 0.9135], ["Ti", 0.2845, 0.5663, 0.7821], ["Ti", 0.4406, 0.4512, 0.7465], ["Hf", 0.3739, 0.8525, 0.8899], ["N", 0.0435, 0.7417, 0.7793], ["O", 0.4271, 0.0125, 0.7494], ["O", 0.1384, 0.8031, 0.6632], ["O", 0.1765, 0.2805, 0.8599], ["O", 0.0748, 0.4518, 0.7716], ["N", 0.9933, 0.0381, 0.6646], ["O", 0.1312, 0.8141, 0.9599], ["O", 0.4955, 0.3311, 0.7658], ["Ti", 0.7681, 0.089, 0.7749], ["Ti", 0.4913, 0.3115, 0.6825], ["O", 0.2495, 0.536, 0.8205], ["O", 0.8301, 0.0005, 0.9131], ["Ti", 0.4131, 0.0723, 0.8375], ["O", 0.0821, 0.6513, 0.7249], ["O", 0.2364, 0.7785, 0.8517], ["O", 0.734, 0.2236, 0.7612], ["O", 0.8171, 0.1814, 0.6622], ["Ti", 0.1648, 0.1789, 0.6788], ["Ti", 0.293, 0.1895, 0.7862], ["O", 0.0575, 0.8647, 0.718], ["Hf", 0.6309, 0.6771, 0.8582], ["Ti", 0.1868, 0.7778, 0.8103], ["Ti", 0.6816, 0.9889, 0.9318], ["Hf", 0.6649, 0.6748, 0.6891], ["O", 0.4723, 0.6125, 0.7712], ["O", 0.6468, 0.3253, 0.959], ["O", 0.9363, 0.9054, 0.8343], ["O", 0.016, 0.3248, 0.9107], ["O", 0.3412, 0.1543, 0.9581], ["O", 0.1943, 0.0424, 0.7599], ["Ti", 0.4577, 0.9341, 0.7805], ["Ti", 0.5098, 0.0251, 0.7042], ["O", 0.102, 0.1599, 0.7181], ["O", 0.6493, 0.8256, 0.9596], ["O", 0.4897, 0.4937, 0.959], ["O", 0.9851, 0.6868, 0.8341], ["O", 0.7138, 0.6362, 0.819], ["Hf", 0.1646, 0.4963, 0.9349], ["O", 0.6527, 0.8577, 0.8443], ["N", 0.2849, 0.0746, 0.864], ["O", 0.8531, 0.1033, 0.8111], ["O", 0.7794, 0.4602, 0.7859], ["O", 0.2684, 0.3364, 0.7689], ["O", 0.6772, 0.0466, 0.7111], ["O", 0.8405, 0.8308, 0.7733], ["O", 0.6014, 0.0591, 0.806], ["Hf", 0.8508, 0.3081, 0.8834], ["O", 0.2692, 0.5104, 0.7308], ["O", 0.8375, 0.6842, 0.6687], ["N", 0.3128, 0.9649, 0.8033], ["O", 0.4008, 0.3613, 0.7116], ["O", 0.6913, 0.1633, 0.9118], ["Hf", 0.9581, 0.5384, 0.7601], ["O", 0.6592, 0.3437, 0.6611], ["Ti", 0.8976, 0.7611, 0.8092], ["Hf", 0.3386, 0.3257, 0.9356], ["Hf", 0.2298, 0.4854, 0.8649], ["O", 0.3364, 0.6434, 0.9594], ["O", 0.1781, 0.3331, 0.6636], ["Hf", 0.5328, 0.1686, 0.9331], ["O", 0.8075, 0.4578, 0.7265], ["O", 0.0224, 0.5265, 0.9592], ["O", 0.6382, 0.5932, 0.7323], ["O", 0.9526, 0.3205, 0.7142], ["O", 0.9347, 0.1252, 0.7578], ["O", 0.543, 0.023, 0.9595], ["O", 0.6829, 0.8379, 0.662], ["Hf", 0.2013, 0.8547, 0.7439], ["Hf", 0.1662, 0.969, 0.9304], ["N", 0.211, 0.6321, 0.8979], ["Ti", 0.6703, 0.4863, 0.9039], ["Ti", 0.67, 0.768, 0.7507], ["N", 0.3334, 0.1774, 0.6647], ["N", 0.4541, 0.266, 0.8274], ["O", 0.3481, 0.9812, 0.9171], ["N", 0.7945, 0.8702, 0.7186]]}, "definitions": "The barrier for holes is the channel's valence edge less the insulator's, and that for electrons is the insulator's conduction edge less the channel's. By our own rule, the glass's valence edge passes over one filled level for every 20 anions, which in oxides usually puts it 0.2 to 0.7 eV under the highest, and with nitrogen can put it further. Its conduction edge passes over up to as many empty levels that are spread over fewer than ten atoms.", "run_times": ["r²SCAN and HSE06 on the channel's crystal (4 atoms): 11 s on 16 vCPUs (Intel Xeon).", "melt, quench and vibrations of the glass with PET-MAD, 6 runs (107 atoms): 1,925 to 3,617 s each on 4 vCPUs (AMD EPYC).", "r²SCAN relaxation of the glass in the DFT code, 6 runs (107 atoms): 217 to 420 s each on 16 vCPUs (AMD EPYC).", "levels of the glass in the DFT code, once with HSE06 and twice with dielectric-dependent PBE0, 6 runs (107 atoms): 442 to 1,060 s each on 16 vCPUs (AMD EPYC, Intel Xeon).", "melt and quench of the insulator on the channel with PET-MAD, 10 runs (289 atoms): 718 to 3,308 s each on 16 vCPUs (AMD EPYC, Intel Xeon).", "r²SCAN relaxation of the stack in the DFT code, 10 runs (379 atoms): 534 to 1,065 s each on 16 vCPUs (AMD EPYC, Intel Xeon)."]}